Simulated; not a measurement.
{"formula": "YSc2Zn3", "space_group": "P4/mmm", "property": "plasma frequency and Fermi velocity", "method": {"name": "r²SCAN", "program": "The DFT code and BoltzTraP2 26.3.1", "known_error": "In our tests on 28 metals, its plasma frequencies missed the measured ones by 13% in the median and were mostly too high, most of all in the magnets Fe and FeSn, at 1.7 and 2.6 times the measured."}, "notes": ["BoltzTraP2 interpolated the bands from 1050 irreducible k-points. The sums over the Fermi surface are at 300 K, without spin–orbit coupling. The plasma frequency is Drude's, unscreened. All electrons are taken to have one mean free path λ, which isn't calculated. Correlations that make electrons heavier are left out."], "values": {"plasma_frequency_eV": 4.19, "rms_fermi_velocity_1e5_m_per_s": 4.03, "resistivity_times_mean_free_path_1e-16_ohm_m2": 12.2, "lowest_plasma_frequency_eV": 3.74, "highest_plasma_frequency_eV": 4.39, "resistivity_times_mean_free_path_along_best_axis_1e-16_ohm_m2": 11.2, "resistivity_times_mean_free_path_along_worst_axis_1e-16_ohm_m2": 14.6}, "structure": {"cell": {"a": 3.408, "c": 10.23}, "sites": [["Y", "1a", 0, 0, 0], ["Sc", "2g", 0, 0, 0.341], ["Zn", "1d", 0.5, 0.5, 0.5], ["Zn", "2h", 0.5, 0.5, 0.1876]], "relaxed_in": "r²SCAN", "starting_structure": "a calculated one from the Alexandria database"}, "ground_state": {"method": "r²SCAN", "program": "dft", "energy_above_hull_meV_per_atom": 10, "magnetic_order": "none"}, "notes_on_the_results": {"notes": ["The plasma frequency is 4.39 eV in the ab plane and 3.74 along c, with a root mean square of 4.19. On their own k-mesh, these sums have 0.82 states per eV and atom at the Fermi level.", "The resistivity times λ is 11.2 × 10⁻¹⁶ Ω m² in the ab plane and 14.6 along c, with a harmonic mean of 12.2."]}, "run_times": {"this_property": ["r²SCAN single point with band energies, 2 runs (6 atoms, 384 k-points): 10 s (bands at 72 k-points) and 12 s (bands at 180 k-points) on 4 vCPUs (AMD EPYC).", "r²SCAN single point with band energies, 5 runs (6 atoms, 384 k-points): from 7 s (bands at 320 k-points) to 11 s (bands at 1,050 k-points) on 16 vCPUs (AMD EPYC), summing to 40 s.", "BoltzTraP2, band interpolation and Boltzmann transport, 4 runs (6 atoms, 6 bands): from 5 s (72 irreducible k-points) to 17 s (1,050 irreducible k-points) on 4 vCPUs (Intel Xeon), summing to 37 s.", "Together these used 15 vCPU-minutes."]}}